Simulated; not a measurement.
{"material": "amorphous Ta₅₃Si₂₁Al₁₃Ti₁₃ oxide", "family": "optical oxide films and glasses", "design": {"base": "Ta", "second": "Al", "second_percent": 13, "third": "Ti", "third_percent": 13, "fourth": "Si", "fourth_percent": 21}, "nominal_atomic_percent": {"Al": 4.06, "O": 68.75, "Si": 6.56, "Ta": 16.56, "Ti": 4.06}, "method": "One cell of this glass, which learned potentials quenched from the melt and DFT then relaxed. One cell's values scatter about the glass's. Springs kept the hot anions from pairing. So fast a quench leaves more disorder than a real glass has, and the composition may really crystallise or unmix. VASP then calculated the cells in r²SCAN+rVV10 at one k-point, without spin. A learned potential proposes how the ions follow a strain or a field, and directions in which it slides are pinned. That can leave one cell's modulus a fifth too high. The moduli are Voigt's averages, an upper bound. Neighbours are counted within 1.32 times the cation's usual distance to its three nearest anions, and their means are over the cations. The mean bond length averages each kind of bond's median. The formation energy is from the elements' crystals and molecules, with no correction. The electrons' responses are plain r²SCAN's. The spectrum is of independent electrons on a finer mesh, with the empty bands raised by HSE06's shift. Tauc's line is fitted where α is 30,000 to 200,000 per cm, and no gap is given where it ends well below the cells' lowest transitions. The index is at 633 nm, from ε∞ in a finite field, with that spectrum's dispersion.", "check_against_measurements": {"summary": "Against measurements on dense films and bulk glasses of oxides and oxynitrides, this method's mean error, and its root-mean-square error in a change, were: density 1% low and 5% (45 cases); Young's modulus 18% low and 21% (29 cases); index 1% high and 3% (34 cases); dielectric constant κ 3% low and 37% (76 cases); Tauc gap 13% low and 23% (31 cases, and 1 with no value). Over amorphous materials of all sorts, they were 1% high and 2% for 50 bond lengths, and 1% high and 13% for 53 coordination numbers. No formation energy or thermal conductivity was compared.", "properties": {"density": {"bar": "met", "least_change_taken_as_resolved": "12%"}, "Young's modulus": {"bar": "missed, with an error in a change of 21% (23% among films), against a bar of 11% and 64% for predicting no change", "least_change_taken_as_resolved": "26%"}, "refractive index": {"bar": "missed, with an error in a change of 4.1% among films, against a bar of 3.5% and 19% for predicting no change", "least_change_taken_as_resolved": "7%"}, "dielectric constant κ": {"bar": "missed, with an error in a change of 37% (45% among films), against a bar of 15% and 90% for predicting no change", "least_change_taken_as_resolved": "57%"}, "Tauc gap": {"bar": "missed, with an error in a change of 23%, against a bar of 9% and 39% for predicting no change", "least_change_taken_as_resolved": "26%"}, "mean bond length": {"bar": "missed, with an error in a change of 2.7% among films, against a bar of 2% and 22% for predicting no change", "least_change_taken_as_resolved": "4%"}, "mean coordination number": {"bar": "missed, with an error in a change of 13% (15% among films), against a bar of 10% and 69% for predicting no change", "least_change_taken_as_resolved": "17%"}}}, "atoms_in_the_cell": {"Al": 4, "O": 66, "Si": 6, "Ta": 16, "Ti": 4}, "density_g_per_cm3": 5.649, "youngs_modulus_gpa": 84.274, "mean_coordination": 5.033, "mean_bond_length_angstrom": 1.867, "formation_energy_ev_per_atom": -3.04, "bulk_modulus_gpa": 63.145, "shear_modulus_gpa": 32.982, "failures": [], "structure_from_the_learned_potential": {"cubic_cell_side_angstrom": 10.951, "positions_angstrom": {"Al": [[0.041, 7.264, 8.728], [8.084, 7.656, 9.705], [0.978, 10.254, 4.541], [8.408, 2.166, 0.934]], "O": [[6.664, 10.827, 8.44], [0.852, 3.109, 4.222], [7.305, 6.126, 2.084], [0.289, 7.969, 1.907], [5.168, 4.892, 1.86], [0.323, 0.93, 9.086], [2.502, 10.811, 9.86], [0.741, 6.237, 4.397], [2.385, 2.421, 9.945], [10.333, 10.091, 0.618], [4.891, 8.715, 6.231], [2.319, 1.427, 7.548], [2.807, 9.274, 7.667], [9.062, 7.2, 4.294], [0.027, 2.769, 7.11], [10.165, 5.32, 6.289], [5.423, 6.402, 7.615], [10.223, 9.657, 4.535], [2.97, 4.03, 0.628], [0.859, 0.186, 2.987], [8.926, 1.053, 7.467], [9.092, 1.501, 10.176], [4.889, 2.104, 1.203], [4.991, 1.216, 9.69], [3.61, 2.565, 5.777], [4.95, 6.762, 0.123], [3.337, 7.125, 9.144], [1.048, 5.745, 8.602], [7.406, 2.225, 2.656], [3.428, 4.551, 9.097], [4.707, 9.27, 10.016], [5.551, 4.194, 10.238], [4.763, 7.629, 2.643], [8.714, 4.036, 8.072], [4.973, 1.19, 3.703], [6.586, 7.378, 4.638], [7.348, 9.179, 10.48], [9.96, 2.109, 1.849], [0.826, 0.867, 5.365], [2.924, 7.076, 6.102], [1.022, 5.679, 0.352], [9.474, 7.633, 10.858], [7.044, 6.213, 9.95], [7.389, 8.314, 8.085], [8.471, 4.18, 4.191], [2.389, 9.401, 5.052], [2.712, 5.769, 2.536], [9.448, 9.68, 8.752], [7.285, 10.481, 3.44], [9.345, 6.598, 8.581], [5.292, 10.167, 1.319], [8.781, 8.782, 2.251], [1.877, 4.387, 6.408], [0.365, 7.613, 7.027], [7.738, 6.08, 6.539], [7.943, 3.806, 0.484], [10.377, 5.217, 2.538], [7.156, 0.811, 0.644], [5.315, 4.851, 4.455], [7.757, 9.382, 5.884], [3.514, 3.363, 3.174], [0.028, 3.508, 9.713], [6.666, 2.571, 5.144], [0.845, 8.506, 9.629], [2.807, 8.461, 0.599], [9.208, 1.666, 4.489]], "Si": [[8.935, 5.519, 7.419], [3.25, 8.701, 6.22], [9.9, 8.583, 1.125], [3.603, 4.487, 2.045], [7.94, 2.633, 4.168], [1.956, 1.117, 9.061]], "Ta": [[1.64, 2.481, 6.061], [6.094, 10.536, 10.314], [1.627, 4.479, 9.92], [5.885, 6.28, 3.283], [8.133, 10.282, 7.508], [9.79, 2.538, 8.481], [2.67, 8.915, 9.552], [4.781, 5.951, 9.333], [10.831, 1.698, 3.448], [9.747, 5.568, 4.352], [6.452, 7.617, 6.558], [0.924, 6.243, 2.135], [6.173, 0.557, 2.412], [1.306, 6.18, 6.267], [4.833, 2.943, 4.506], [4.35, 2.709, 10.559]], "Ti": [[10.055, 10.865, 10.016], [6.805, 5.135, 0.515], [8.638, 9.125, 4.038], [4.505, 8.36, 0.944]]}}, "structure_relaxed_by_dft": {"cubic_cell_side_angstrom": 10.911, "positions_angstrom": {"Al": [[0.053, 7.257, 8.624], [8.061, 7.642, 9.645], [0.932, 10.168, 4.519], [8.338, 2.147, 0.954]], "O": [[6.649, 10.8, 8.419], [0.752, 3.119, 4.248], [7.352, 6.112, 2.051], [0.245, 7.994, 1.927], [5.215, 4.876, 1.871], [0.294, 0.958, 9.115], [2.475, 10.747, 9.858], [0.804, 6.187, 4.348], [2.369, 2.42, 9.93], [10.207, 10.054, 0.614], [4.888, 8.71, 6.125], [2.278, 1.383, 7.542], [2.837, 9.169, 7.661], [9.1, 7.104, 4.228], [0.019, 2.766, 7.114], [10.13, 5.3, 6.239], [5.376, 6.461, 7.591], [10.132, 9.58, 4.509], [3.003, 4.074, 0.603], [0.838, 0.143, 2.967], [8.92, 1.049, 7.528], [9.022, 1.545, 10.172], [4.842, 2.102, 1.197], [4.962, 1.206, 9.627], [3.593, 2.544, 5.797], [4.972, 6.729, 0.151], [3.279, 7.018, 9.216], [1.058, 5.738, 8.479], [7.328, 2.21, 2.661], [3.46, 4.482, 9.012], [4.679, 9.202, 9.99], [5.556, 4.187, 10.194], [4.783, 7.598, 2.677], [8.654, 4.047, 8.047], [4.904, 1.213, 3.717], [6.683, 7.455, 4.55], [7.333, 9.157, 10.424], [9.874, 2.065, 1.873], [0.792, 0.84, 5.335], [2.959, 7.017, 6.063], [1.093, 5.76, 0.284], [9.395, 7.563, 10.843], [7.006, 6.199, 9.862], [7.365, 8.307, 8.04], [8.466, 4.13, 4.135], [2.363, 9.346, 5.034], [2.765, 5.822, 2.492], [9.436, 9.606, 8.72], [7.188, 10.416, 3.456], [9.317, 6.605, 8.503], [5.235, 10.127, 1.312], [8.652, 8.74, 2.232], [1.886, 4.344, 6.386], [0.393, 7.627, 6.937], [7.671, 6.062, 6.499], [7.927, 3.797, 0.492], [10.432, 5.178, 2.437], [7.102, 0.79, 0.66], [5.348, 4.886, 4.473], [7.713, 9.347, 5.862], [3.5, 3.422, 3.192], [0.045, 3.563, 9.705], [6.638, 2.572, 5.168], [0.831, 8.445, 9.603], [2.784, 8.379, 0.645], [9.13, 1.592, 4.5]], "Si": [[8.895, 5.509, 7.352], [3.253, 8.648, 6.181], [9.802, 8.538, 1.134], [3.629, 4.519, 2.032], [7.899, 2.598, 4.17], [1.93, 1.1, 9.068]], "Ta": [[1.615, 2.452, 6.057], [6.052, 10.5, 10.277], [1.668, 4.516, 9.855], [5.943, 6.264, 3.277], [8.116, 10.244, 7.486], [9.751, 2.573, 8.51], [2.66, 8.844, 9.544], [4.811, 5.923, 9.299], [10.763, 1.648, 3.459], [9.799, 5.475, 4.262], [6.454, 7.628, 6.491], [0.974, 6.289, 2.085], [6.097, 0.55, 2.43], [1.323, 6.146, 6.24], [4.806, 2.962, 4.529], [4.332, 2.71, 10.497]], "Ti": [[9.95, 10.839, 9.986], [6.818, 5.143, 0.51], [8.539, 9.012, 4.028], [4.488, 8.308, 0.989]]}}, "run_times": ["melt and quench on the learned potential PET-MAD-S 1.6 (with VASP's single points, to correct its pressure), 6 runs (96 to 99 atoms): 6,638 to 7,207 s each on 4 vCPUs (AMD EPYC).", "r²SCAN+rVV10 relaxation in VASP, 6 runs (96 to 99 atoms): 743 to 1,677 s each on 16 vCPUs (AMD EPYC, Intel Xeon).", "r²SCAN response to a field in VASP, 4 runs (96 to 99 atoms): 965 to 2,321 s each on 16 vCPUs (AMD EPYC, Intel Xeon).", "r²SCAN+rVV10 force constants in VASP, 4 runs (96 to 99 atoms): 542 to 884 s each on 16 vCPUs (AMD EPYC).", "r²SCAN+rVV10 elastic constants in VASP, 6 runs (96 to 99 atoms): 1,264 to 1,607 s each on 16 vCPUs (AMD EPYC).", "HSE06 levels in VASP, 4 runs (96 to 99 atoms): 148 to 257 s each on 16 vCPUs (AMD EPYC).", "r²SCAN optical spectrum in VASP, 4 runs (96 to 99 atoms): 462 to 820 s each on 16 vCPUs (AMD EPYC).", "r²SCAN response to a field in VASP (again, by damped steps, as the Born charges had missed their sum rule) (96 atoms): 2,369 s on 16 vCPUs (AMD EPYC)."]}